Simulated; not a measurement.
{"formula": "CrMn4Co10Ge5", "space_group": "R-3m", "property": "electric field gradients and quadrupole couplings", "method": {"name": "r²SCAN", "program": "dft", "known_error": "In our tests on 74 crystals, none a known magnet or with a U, 83 quadrupole couplings lay typically 10% from the measured ones, but small ones can be far off, and in four salts with nearly degenerate d orbitals Fe's Mössbauer splittings were mostly 1.6 to 3 times too large."}, "notes": ["The gradients are for atoms at rest. Vzz is the tensor's principal value of largest size. A coupling is the size of eQVzz/h, for the isotope's tabulated quadrupole moment Q (Stone, IAEA, INDC(NDS)-0833, 2021). A site's number counts its element's sites in the structure's order.", "The gradients are those of the magnetic state, whose order, uneven filling of the orbitals or slight distortion can give a site a gradient or an asymmetry that the structure's symmetry forbids. Where it makes a site's atoms differ, the largest is given. An NQR line leaves out the hyperfine field of that order, which would split it.", "The remaining notes are on the crystal's structure and ground state.", "r²SCAN can give a metal moments that are too large, or that the real one lacks, and can choose the wrong order."], "caution": "Some of these results are doubtful; see the notes after them.", "values": {"sites": {"Cr": {"Vzz_1e21_V_per_m2": -0.76, "asymmetry": 0.0, "isotope": "53Cr", "quadrupole_coupling_size_MHz": 2.74, "highest_NQR_line_MHz": 1.37}, "Mn1": {"Vzz_1e21_V_per_m2": -0.16, "asymmetry": 0.0, "isotope": "55Mn", "quadrupole_coupling_size_MHz": 1.29, "highest_NQR_line_MHz": 0.387}, "Mn2": {"Vzz_1e21_V_per_m2": 0.32, "asymmetry": 0.0, "isotope": "55Mn", "quadrupole_coupling_size_MHz": 2.54, "highest_NQR_line_MHz": 0.761}, "Co1": {"Vzz_1e21_V_per_m2": 0.57, "asymmetry": 0.0, "Vzz_axis": "along c (along its bonds to Cr and Ge)", "isotope": "59Co", "quadrupole_coupling_size_MHz": 5.8, "highest_NQR_line_MHz": 1.24}, "Co2": {"Vzz_1e21_V_per_m2": -0.15, "asymmetry": 0.0, "Vzz_axis": "along c (along its bonds to Ge and Mn)", "isotope": "59Co", "quadrupole_coupling_size_MHz": 1.47, "highest_NQR_line_MHz": 0.316}, "Co3": {"Vzz_1e21_V_per_m2": -0.18, "asymmetry": 0.0, "Vzz_axis": "along c (along its bonds to Ge and Mn)", "isotope": "59Co", "quadrupole_coupling_size_MHz": 1.84, "highest_NQR_line_MHz": 0.395}, "Co4": {"Vzz_1e21_V_per_m2": -0.55, "asymmetry": 0.0, "Vzz_axis": "along c (along its bonds to Ge and Mn)", "isotope": "59Co", "quadrupole_coupling_size_MHz": 5.62, "highest_NQR_line_MHz": 1.21}, "Co5": {"Vzz_1e21_V_per_m2": 0.13, "asymmetry": 0.0, "Vzz_axis": "along c (along its bonds to Ge and Mn)", "isotope": "59Co", "quadrupole_coupling_size_MHz": 1.36, "highest_NQR_line_MHz": 0.291}, "Ge1": {"Vzz_1e21_V_per_m2": -0.14, "asymmetry": 0.0, "isotope": "73Ge", "quadrupole_coupling_size_MHz": 0.679, "highest_NQR_line_MHz": 0.113}, "Ge2": {"Vzz_1e21_V_per_m2": 0.0}, "Ge3": {"Vzz_1e21_V_per_m2": 0.0}}}, "structure": {"cell": {"a": 4.021, "c": 49.243}, "sites": [["Cr", "3a", 0, 0, 0], ["Mn", "6c", 0, 0, 0.2], ["Mn", "6c", 0, 0, 0.4], ["Co", "6c", 0, 0, 0.0499], ["Co", "6c", 0, 0, 0.15], ["Co", "6c", 0, 0, 0.2501], ["Co", "6c", 0, 0, 0.3499], ["Co", "6c", 0, 0, 0.4499], ["Ge", "3b", 0, 0, 0.5], ["Ge", "6c", 0, 0, 0.1001], ["Ge", "6c", 0, 0, 0.3002]], "relaxed_in": "r²SCAN", "starting_structure": "a calculated one from the Materials Project"}, "ground_state": {"method": "r²SCAN", "program": "dft", "energy_above_hull_meV_per_atom": 0, "magnetic_order": "ferromagnetic"}, "notes_on_the_results": {"notes": ["At Co5, a coarser mesh of k-points changes the gradient by 9%.", "By Löwdin's projections, Co1's d orbitals hold 7.97 electrons, and dxy + dx²−y² − (dxz + dyz)/2 − dz² is +0.02, with z along the axis of Vzz; Co3's d orbitals hold 7.98 electrons, and dxy + dx²−y² − (dxz + dyz)/2 − dz² is −0.01, with z along the axis of Vzz; Co4's d orbitals hold 7.96 electrons, and dxy + dx²−y² − (dxz + dyz)/2 − dz² is −0.02, with z along the axis of Vzz. These counts move charge from anions to cations, so they compare only between sites with like neighbours, and to about 0.03 electron. A positive imbalance makes Vzz more positive, but uneven p orbitals, which aren't counted, often outweigh it.", "At Ge2 and Ge3, Vzz is under 0.005 in size, and is counted as zero.", "At Cr, Mn1, Mn2 and Ge1, a coarser mesh of k-points may change the gradient by up to a quarter, or by 0.04 × 10²¹ V/m² where it is small."]}, "run_times": {"this_property": ["r²SCAN single point with electric field gradients, 2 runs (20 atoms, spin-polarised): 1.7 min (400 k-points) and 3.0 min (1,024 k-points) on 16 vCPUs (Intel Xeon).", "r²SCAN single point (20 atoms, 1,250 k-points, spin-polarised): 5.4 min on 16 vCPUs (Intel Xeon).", "Together these used 2.7 vCPU-hours."]}}